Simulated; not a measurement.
{"formula": "Cu2NiO4", "space_group": "Fdd2", "property": "magnetic ordering temperature, exchange couplings and magnons", "method": {"name": "r²SCAN+U (U = 3 eV on Cu and 2.4 eV on Ni) fit to collinear orders' energies, with a classical Monte Carlo", "program": "The DFT code and UppASD 6.0.2", "known_error": "On oxides and fluorides with a U it was mostly too low, and came within a quarter of the measured ordering temperature for 7 of 9 in our first test but only 1 of 11 in a second, where it gave 0.1 to 2 times the measured one, and it was far too high for a ferromagnetic iodide."}, "notes": ["These values belong to the calculated collinear order, which may well not be the real one, and another order would have others.", "The couplings are from the energies of collinear orders, with the relaxed crystal held. 41 runs were made, in cells of up to 56 atoms. The k-meshes have 36 to 80 points.", "The model leaves out anisotropy, which can hold a collinear order against a small gain.", "The Curie–Weiss temperature is much rougher than an ordering temperature, and can have the wrong sign where couplings compete.", "A coupling's neighbours are the number of such pairs that an atom of its first site has, on average.", "With the same couplings, quantum spins S would have mean-field and Curie–Weiss temperatures (S + 1)/S times as large as these classical ones.", "With a U the couplings and magnons may still be too strong. Classical spins order too low, which can hide that in the temperature.", "The remaining notes are on the crystal's structure and ground state.", "In our tests on oxides of divalent Mn or Ni, the gap in r²SCAN with a U was mostly too narrow, by up to 1.8 eV.", "r²SCAN+U can choose the wrong magnetic order, or give one to a crystal that really has none.", "With a U, an order of the d orbitals can distort a crystal far more than it really does."], "caution": "Some of these results are doubtful; see the notes after them.", "structure": {"cell": {"a": 8.189, "b": 10.586, "c": 6.598}, "sites": [["Cu", "16b", 0.093, 0.1166, 0], ["Ni", "8a", 0, 0, 0.4476], ["O", "16b", 0.0679, 0.1235, 0.7214], ["O", "16b", 0.1211, 0.1244, 0.2718]], "relaxed_in": "r²SCAN+U (U = 3 eV on Cu and 2.4 eV on Ni)", "starting_structure": "a calculated one from the Alexandria database"}, "values": {"neel_temperature_K": null, "mean_field_temperature_K": null, "curie_weiss_temperature_K": -31, "model_keeps_the_order": false, "magnon_bandwidth_meV": null, "mean_spins_with_what_they_induce_μB": {"Ni": 2.0}, "chief_couplings": [{"pair": "Ni–Ni", "distance_Å": 3.73, "neighbours": 4, "spins": "75% opposed", "J_meV": -3.05}, {"pair": "Ni–Ni", "distance_Å": 5.26, "neighbours": 4, "spins": "half opposed", "J_meV": 0.26}, {"pair": "Ni–Ni", "distance_Å": 5.97, "neighbours": 2, "spins": "half opposed", "J_meV": 1.64}, {"pair": "Ni–Ni", "distance_Å": 5.97, "neighbours": 2, "spins": "parallel", "J_meV": 0.3}, {"pair": "Ni–Ni", "distance_Å": 6.24, "neighbours": 1, "spins": "opposed", "J_meV": -0.08}, {"pair": "Ni–Ni", "distance_Å": 6.6, "neighbours": 2, "spins": "opposed", "J_meV": -0.94}, {"pair": "Ni–Ni", "distance_Å": 6.69, "neighbours": 2, "spins": "half opposed", "J_meV": -0.56}, {"pair": "Ni–Ni", "distance_Å": 6.69, "neighbours": 2, "spins": "half opposed", "J_meV": -0.27}, {"pair": "Ni–Ni", "distance_Å": 6.89, "neighbours": 2, "spins": "parallel", "J_meV": 1.38}]}, "ground_state": {"method": "r²SCAN+U", "program": "dft", "energy_above_hull_meV_per_atom": 126, "magnetic_order": "antiferromagnetic"}, "notes_on_the_results": {"notes": ["They are fitted to E = −Σ J e·e over pairs of unit vectors, so a positive J favours parallel spins. There are 24 couplings, out to 6.9 Å, which take in those of longer bonds. Of the couplings, 3 are too small to tell from none, and taken as none. The fit misses the energies by 0.06 meV per spin, where those energies span 9.9 meV per spin.", "All of one atom's couplings add up to: Ni +11.6 meV. In such a sum each counts as positive where it favours this order. In the model, parallel spins lie 9.9 meV per spin above this order, with the structure held.", "Cooled in UppASD, the model ends in a spiral or canted state, 0.30 meV per spin below this order. That gain is 4.9% of the cooled state's energy. In that state the Ni–Ni pairs at 3.73 Å that are parallel in this order have a mean cosine of −0.02, and the Ni–Ni pairs at 3.73 Å that are opposed in this order have a mean cosine of −0.72.", "In a classical Monte Carlo (UppASD) the cooled state orders at 23 K, against 47 K in mean field. Since that state isn't the collinear order that was calculated, neither of its temperatures is given as a value.", "The remaining notes are on the crystal's structure and ground state.", "The crystal's relaxation began in space group I4_1/amd with 14 atoms in the primitive cell, and didn't keep that symmetry."]}, "run_times": {"this_property": ["r²SCAN+U single point, 41 runs (spin-polarised): from 47 s (28 atoms, 80 k-points) to 5.1 min (56 atoms, 48 k-points) on 16 vCPUs (AMD EPYC), summing to 99 min.", "UppASD, classical Heisenberg Monte Carlo temperature scan with the model's ground state (4 spins and 42 couplings per cell, supercells of some thousands of spins): 46 s on 16 vCPUs (AMD EPYC).", "Together these used 27 vCPU-hours."]}}